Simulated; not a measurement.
{"formula": "Li3TaO4", "space_group": "P2/c", "property": "orbital make-up of the electronic states", "method": {"name": "r²SCAN, with Löwdin's projections of the states", "program": "our DFT code", "known_error": "In our tests on 61 crystals, our DFT code and VASP agreed within 0.05 eV on a centre and 1 point on a share nine times in ten, but another choice of orbitals often changes a share by 10 to 60% of itself, and typically moves a centre by 0.1 eV, or by 0.3 for an early metal's d and 0.7 for a metal's p."}, "notes": ["Our DFT code projects the states on free atoms' orbitals, made orthogonal by Löwdin's method, and our own script averages over energy, so counts and shares are approximate.", "A shell's centre is the mean energy of the middle 80% of its filled states, over all its element's atoms, and its marks are the means around their 10% and 90% points. Its count includes its share of the bonds, so a formally empty shell has one too.", "What a shell has below the lowest energy that is counted, as in the 2s bands of N, O and F, is left out, so its count can be short.", "Energies are from the valence-band top, and states are counted down to −12 eV. A shell may have gaps between its marks, so its centre is a mean and needn't be a level. Weight in a distant band can pull a mark far out, and the centre too.", "The shares of the highest filled and the lowest empty state are means over any states that are degenerate with them. Those within 0.3 eV can differ, since a flatter band nearby can outweigh that state.", "The rest of the states lies in shells that aren't named, such as most elements' outer s, or in no orbital, as between the atoms. Most metals' empty p shells aren't projected on, so their neighbours' counts and shares take in part of that weight.", "These states are calculated without spin–orbit coupling, which would split Ta 5d.", "The remaining notes are on the crystal's structure and ground state.", "In a wide-gap oxide of Ti, V, Nb, Ta, Mo or W, the gap in r²SCAN is typically 0 to 15% below the measured edge of absorption, by our tests."], "values": {"filled_shells": {"Ta 5d": {"electrons_per_atom": 2.4, "centre_eV": -3.3, "lower_mark_eV": -4.3, "upper_mark_eV": -1.7}, "O 2p": {"electrons_per_atom": 5.1, "centre_eV": -1.8, "lower_mark_eV": -3.9, "upper_mark_eV": -0.3}}, "shares_within_0.3_eV_of_the_valence_band_top_percent": {"O 2p": 97, "Ta 5d": 1, "the rest": 2}, "shares_within_0.3_eV_of_the_conduction_band_bottom_percent": {"Ta 5d": 70, "O 2p": 24, "the rest": 6}, "shares_of_the_highest_filled_state_percent": {"O 2p": 98, "the rest": 1}, "shares_of_the_lowest_empty_state_percent": {"Ta 5d": 68, "O 2p": 24, "the rest": 8}}, "structure": {"cell": {"a": 6.007, "b": 5.984, "c": 12.772, "beta": 103.52}, "sites": [["Li", "2e", 0, 0.109, 0.25], ["Li", "2e", 0, 0.6668, 0.25], ["Li", "2f", 0.5, 0.6201, 0.25], ["Li", "4g", 0.125, 0.1252, 0.5828], ["Li", "4g", 0.1738, 0.3767, 0.0915], ["Li", "4g", 0.3248, 0.1249, 0.9245], ["Ta", "2f", 0.5, 0.0903, 0.25], ["Ta", "4g", 0.3008, 0.3773, 0.4164], ["O", "4g", 0.0928, 0.386, 0.9119], ["O", "4g", 0.0964, 0.1393, 0.4207], ["O", "4g", 0.2595, 0.1136, 0.7451], ["O", "4g", 0.2711, 0.3611, 0.2583], ["O", "4g", 0.4291, 0.3879, 0.5746], ["O", "4g", 0.4353, 0.1412, 0.0919]], "relaxed_in": "r²SCAN", "starting_structure": "a calculated one from the Materials Project"}, "ground_state": {"method": "r²SCAN", "program": "our DFT code", "energy_above_hull_meV_per_atom": 0, "magnetic_order": "none"}, "run_times": {"this_property": ["Our DFT code, r²SCAN single point with density of states (48 atoms, 75 k-points, 500-point k-mesh for the density of states): 80 s on 16 vCPUs (AMD EPYC)."]}}